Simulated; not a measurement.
{"formula": "Na2CuP2O7", "space_group": "P2_1/c", "property": "relaxed structure and formation energy", "method": {"name": "r²SCAN", "program": "dft", "known_error": "On oxides and halides in our tests, it missed measured formation enthalpies by 0.07 eV per atom and volumes by 1% on average. Its competing phases and elements may have used any of our builds. Put on one zero, their energies agreed within 0.13 meV per atom in nine of ten, but about one magnetic run in fifty ended in another state."}, "notes": ["A learned potential took the relaxation's first steps, and DFT finished it. No distortion of lower symmetry was looked for, except any that an order of spins or orbitals brings, so the crystal may be unstable against one.", "The hull is built from a list of measured and predicted phases of these elements, in the same method. Most of those were relaxed by a learned potential and then loosely by DFT, which in a few left the potential's cell as it was.", "In our tests the cohesive energies of 22 transition metals missed by 0.4 eV per atom on average, and a compound carries its elements' errors in proportion.", "A label such as Na1 counts that element's sites, in the structure's order.", "The formation energy is relative to bcc Na, fcc Cu, black P (measured enthalpies usually start from red P or else from white P, which lies higher) and O₂ molecules.", "A real form can lie above another if it is made at high pressure or temperature. DFT can also misrank two forms, as r²SCAN puts rutile above anatase, and hcp Co above bcc.", "r²SCAN can choose the wrong magnetic order, or give one to a crystal that really has none."], "caution": "Some of these results are doubtful; see the notes after them.", "structure": {"cell": {"a": 5.083, "b": 13.442, "c": 9.945, "beta": 117.69}, "sites": [["Na", "4e", 0.0798, 0.2092, 0.3464], ["Na", "4e", 0.4135, 0.113, 0.1313], ["Cu", "4e", 0.4431, 0.1557, 0.7408], ["P", "4e", 0.0208, 0.5355, 0.7255], ["P", "4e", 0.2288, 0.6781, 0.9562], ["O", "4e", 0.0861, 0.569, 0.2902], ["O", "4e", 0.0785, 0.2223, 0.5854], ["O", "4e", 0.1733, 0.5627, 0.9066], ["O", "4e", 0.2276, 0.114, 0.8515], ["O", "4e", 0.2626, 0.5506, 0.676], ["O", "4e", 0.3558, 0.7243, 0.8575], ["O", "4e", 0.4356, 0.6841, 0.1233]], "relaxed_in": "r²SCAN", "before_relaxation": {"source": "a measured one from the Crystallography Open Database", "space_group": "P2_1/c", "cell": {"a": 5.108, "b": 13.494, "c": 9.979, "beta": 117.98}, "sites": [["Na", "4e", 0.0818, 0.2082, 0.3483], ["Na", "4e", 0.412, 0.1098, 0.1308], ["Cu", "4e", 0.4474, 0.1584, 0.7423], ["P", "4e", 0.0214, 0.5369, 0.7285], ["P", "4e", 0.2271, 0.681, 0.9559], ["O", "4e", 0.0792, 0.5674, 0.2847], ["O", "4e", 0.0796, 0.2244, 0.5881], ["O", "4e", 0.174, 0.5656, 0.9084], ["O", "4e", 0.2313, 0.1127, 0.8497], ["O", "4e", 0.2593, 0.553, 0.6785], ["O", "4e", 0.3584, 0.7259, 0.8603], ["O", "4e", 0.4307, 0.688, 0.1232]]}}, "values": {"formation_energy_eV_per_atom": -2.166, "energy_above_hull_meV_per_atom": 6, "cohesive_energy_eV_per_atom": 4.89, "band_gap_eV": 1.84, "gap_is_direct": false, "least_direct_gap_eV": 2.03, "density_g_per_cm3": 3.13, "volume_Å3_per_atom": 12.54, "magnetic_order": "ferromagnetic", "kind_of_order_is_decided_in_this_method": false, "net_moment_μB_per_formula_unit": 1.0, "dimensions_of_bonding": 3, "is_polar": false, "nearest_neighbours_Å": {"P–O": 1.49, "Cu–O": 1.94, "Na–O": 2.25}, "neighbours": {"Na1": "7 O at 2.25 to 2.79 Å [1 more O at 3.02 Å]", "Na2": "7 O (6 at 2.36 to 2.70 and 1 at 3.04 Å) [2 more O at 3.48 to 3.52 Å]", "Cu": "5 O (4 at 1.94 to 1.99 and 1 at 2.46 Å)", "P1 and P2": "4 O at 1.49 to 1.64 Å", "O1": "1 P at 1.49 Å and 3 Na (1 at 2.25, 1 at 2.36 and 1 at 3.04 Å)", "O2": "1 P at 1.54 Å, 1 Cu at 1.99 Å (P–O–Cu 120°) and 3 Na (1 at 2.39, 1 at 2.70 and 1 at 2.75 Å)", "O3": "2 P at 1.61 and 1.64 Å (118° apart)", "O4 and O6": "1 P at 1.53 to 1.55 Å, 1 Cu at 1.94 to 1.96 Å (P–O–Cu 117 to 127°) and 2 Na at 2.37 to 2.49 Å", "O5": "1 P at 1.54 Å, 1 Cu at 1.94 Å (P–O–Cu 122°) and 1 Na at 2.44 Å", "O7": "1 P at 1.50 Å, 3 Na (1 at 2.36, 1 at 2.39 and 1 at 2.79 Å) and 1 Cu at 2.46 Å"}, "shortest_distances_of_other_pairs_Å": {"Na–P": 3.06, "Na–Cu": 3.1, "Na–Na": 3.31}, "lowest_mixture_of_other_formulas": [{"formula": "Na6Cu9(PO4)8", "space_group": "P-1", "share_of_atoms": 0.509, "formation_energy_eV_per_atom": -1.911, "structure_is_from": "the Materials Project"}, {"formula": "NaPO3", "space_group": "P-1", "share_of_atoms": 0.324, "formation_energy_eV_per_atom": -2.407, "structure_is_from": "the Materials Project"}, {"formula": "Na5P3O10", "space_group": "C2/c", "share_of_atoms": 0.167, "formation_energy_eV_per_atom": -2.42, "structure_is_from": "the Materials Project"}], "energy_above_that_mixture_meV_per_atom": -9}, "measured": ["Measured at an unlisted temperature: a = 5.108 Å, b = 13.494 Å, c = 9.979 Å and β = 117.98° (Erragh et al., Journal of Solid State Chemistry, 1995; COD 1004112). The relaxed volume is 0.9% smaller. In the measured cell, the relaxed fractional coordinates put every atom within 0.06 Å of its measured place.", "Measured: volume 12.65 Å³/atom (diffraction)."], "notes_on_the_results": {"notes": ["Another state ties with parallel spins, which are shown by convention.", "The lowest orders that were compared lie within 1 meV per magnetic atom of each other, so in this method the crystal would order only below about 10 K, if at all, unless other pairs of spins couple more strongly.", "Through its 7 O, Na1 shares faces with 2 Na and 1 Cu, edges with 1 Na, 1 Cu and 2 P, and corners with 4 Na, 1 Cu and 3 P. Through its 7 O, Na2 shares faces with 2 Na and 1 Cu, edges with 1 Na and 1 P, and corners with 2 Na, 2 Cu and 5 P. Through its 5 O, Cu shares faces with 2 Na, an edge with 1 Na, and corners with 3 Na and 5 P. Through its 4 O, P1 shares an edge with 1 Na, and corners with 4 Na, 2 Cu and 1 P (P–O–P 118°). Through its 4 O, P2 shares edges with 2 Na, and corners with 4 Na, 3 Cu and 1 P (P–O–P 118°).", "The crystal lies 6 meV per atom above another structure of this formula, a measured one (COD 1004113) in space group C2/c. That structure has a formation energy of −2.172 eV per atom and 12.7 Å³ per atom, and is listed with 24 atoms in its primitive cell. On its own mesh of k-points, that structure's gap is 2.0 eV in r²SCAN (a full calculation may find another magnetic order, and a gap that differs by about 1 eV).", "The relaxed crystal is itself among the listed phases, one from the Materials Project, and the Materials Project or the COD lists a sample in its space group.", "The magnetic order is undecided, since the lowest states are too close to rank with confidence.", "The gap depends on the order: in r²SCAN and on the same k-points, another state, with opposed spins and no net moment, has a gap that is 0.06 eV wider.", "The band gap runs from the top of the valence bands at Γ in the majority spin to the bottom of the conduction bands at the zone-boundary point k = (0.5, 0, 0) in the other. The least direct gap within one spin lies at the zone-boundary point k = (0.5, 0, 0). Here k is in the reciprocal axes of the conventional cell.", "Without a U, the gap in r²SCAN of a compound with moments on an open d shell can be several times too narrow."]}, "run_times": {"relaxation_and_ground_state": ["The learned potential PET-MAD, first guess at the structure, which DFT may not use (48 atoms): 17 s on 4 vCPUs (Intel Xeon).", "r²SCAN single point, 20 runs (spin-polarised): from 11 s (48 atoms, 12 k-points, light settings) to 82 s (96 atoms, 36 k-points) on 16 vCPUs (AMD EPYC), summing to 7.6 min.", "r²SCAN single point (48 atoms, 12 k-points, light settings): 24 s on 4 vCPUs (Intel Xeon).", "r²SCAN relaxation (48 atoms, 16 k-points, spin-polarised, 7 steps): 34 s on 16 vCPUs (AMD EPYC).", "r²SCAN single point with band energies, 3 runs (48 atoms, 72 k-points, spin-polarised): from 44 s (bands at 14 k-points) to 96 s (bands at 93 k-points) on 16 vCPUs (AMD EPYC), summing to 3.6 min.", "Together these used 3.2 vCPU-hours."]}}